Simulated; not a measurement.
{"formula": "GdAgSi", "space_group": "P-62m", "property": "a calculation that gave no result", "of": {"calculation": "the Boltzmann equation for a magnet"}, "method": {"name": "An attempt at harmonic phonons and their coupling to each spin's electrons by linear response in PBEsol, without spin–orbit coupling, and then at the Boltzmann equation", "program": "dft"}, "notes": ["The remaining notes are on the crystal's structure and ground state.", "r²SCAN can choose the wrong magnetic order in a metal."], "caution": "The crystal's structure or ground state is in some doubt; see the notes after the results.", "structure": {"cell": {"a": 7.087, "c": 4.226}, "sites": [["Gd", "3f", 0.4173, 0, 0], ["Ag", "3g", 0.7512, 0, 0.5], ["Si", "1a", 0, 0, 0], ["Si", "2d", "1/3", "2/3", 0.5]], "relaxed_in": "r²SCAN", "starting_structure": "a calculated one from the Materials Project"}, "ground_state": {"method": "r²SCAN", "program": "dft", "energy_above_hull_meV_per_atom": 0, "magnetic_order": "antiferromagnetic", "kind_of_order_is_decided_in_this_method": false}, "notes_on_the_results": {"notes": ["It was stopped before it finished.", "The remaining notes are on the crystal's structure and ground state.", "Learned potentials relaxed some other structures of this formula and put them higher, and DFT didn't calculate them, so one may still be lower.", "The magnetic order is undecided, since the lowest states are too close to rank with confidence."]}, "run_times": {"this_calculation": ["PBEsol single point (18 atoms, 24 k-points, spin-polarised): 41 s on 4 vCPUs (Intel Xeon).", "PBEsol single point (18 atoms, 240 k-points, spin-polarised): 65 s on 16 vCPUs (Intel Xeon).", "PBEsol relaxation (18 atoms, 112 k-points, spin-polarised, 5 steps): 66 s on 16 vCPUs (Intel Xeon).", "PBEsol DFPT electron–phonon coupling with its ground state and Boltzmann resistivity, unfinished (18 atoms, 162 k-points, 6-point q-mesh, spin-polarised): 20 h on 60 vCPUs (Intel Xeon).", "Together these used 1201 vCPU-hours."]}}